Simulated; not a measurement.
{"formula": "SrLaGaO4", "space_group": "I4mm", "property": "point defect", "of": {"defect": "interstitial H"}, "method": {"name": "r²SCAN supercell at one k-point, searched from several starting structures in PBEsol, corrected for its size, and set against HSE06's band edges", "program": "VASP 6.6.1, with our DFT code for the band edges and the permittivity, and pydefect 0.10.1 for the correction", "known_error": "Hydrogen's levels were 0.07 eV from measured ones on average in eight semiconductors, though in wide gaps it came out deep where a shallow state is also seen; formation energies were 0.5 eV off for Schottky and Frenkel pairs, nearly all in halides, and a like calculation of neutral oxygen vacancies was 0.8 eV off."}, "notes": ["Charges from +1 to −1 were calculated, in a supercell of 63 atoms whose images lie 10.3 Å apart. There, at one mean-value k-point, away from Γ, VASP relaxed eleven defect structures with PBEsol, and then, with r²SCAN, the best at each charge that the defect held. A relaxation stops, often at its first step in the second functional, once it is predicted to gain under 4 meV more in the first or 8 meV in the second, and that gain is counted. One that runs out of steps may have up to 50 meV left. The size correction (after Kumagai and Oba) uses a static permittivity of 21 to 29 by axis.", "Only its likeliest places were calculated, so a lower one may have been missed. Only the nearest neighbours are listed, so longer bonds may be left out. HSE06 often makes so wide a gap too narrow, by a few tenths of an eV or, in the widest, by over 2 eV, so levels may lie further from one edge or both than is given, and one just inside the true gap may be missed. The edges' error also passes into the formation energies of charged states, and of those with a shallow or localised carrier.", "The remaining notes are on the crystal's structure and ground state.", "The gap in r²SCAN is typically 20 to 30% too narrow, by our tests."], "caution": "Some of these results are doubtful; see the notes after them.", "values": {"host_band_gap_eV": 4.79, "stable_charges": [1, -1], "transition_levels": [{"charges": "+1/-1", "above_valence_band_eV": 3.36, "below_conduction_band_eV": 1.43}], "formation_energy_with_fermi_level_at_valence_band_top_eV": {"+1": -1.63, "-1": 5.09}, "formation_energy_with_fermi_level_in_mid_gap_eV": 0.76, "growth_for_these_energies": {"favours_the_defect": "most", "chemical_potentials_from_elements_at_0_K_eV": {"H": -0.71}, "in_equilibrium_with": ["H₂ gas at 1000 K and 1 bar"]}}, "structure": {"cell": {"a": 3.849, "c": 12.575}, "sites": [["Sr", "2a", 0, 0, 0], ["La", "2a", 0, 0, 0.2836], ["Ga", "2a", 0, 0, 0.6353], ["O", "2a", 0, 0, 0.4739], ["O", "2a", 0, 0, 0.8068], ["O", "4b", 0, 0.5, 0.147]], "relaxed_in": "r²SCAN", "starting_structure": "a calculated one from the Materials Project"}, "ground_state": {"method": "r²SCAN", "program": "our DFT code", "energy_above_hull_meV_per_atom": 0, "magnetic_order": "none"}, "notes_on_the_results": {"notes": ["Aligned by the mean electrostatic potential, HSE06's valence-band top lies 0.75 eV below r²SCAN's, and its conduction-band bottom 0.28 eV above r²SCAN's, whose gap is 3.76 eV with the supercell's settings. Unless it is said below, a deep level stays put while those edges move, so its depth changes by that edge's shift.", "The level (+1/−1) takes more than one electron at once (negative U), and there the charge 0 lies 1.36 eV higher.", "At a charge of +1, it has 1 O at 0.97 Å. At a charge of −1, it has 2 La at 2.25 Å, 2 Sr at 2.41 Å and 4 O at 2.49 Å.", "Much of the conduction-band bottom lies on La, whose 4f levels r²SCAN misplaces, so the defect's levels are less sure than usual.", "With the Fermi level at the valence-band top, the formation energy is 3.09 eV at a charge of 0. By these runs that charge is never stable.", "H₂ is taken as no richer than at 1000 K and 1 bar, and all else is at 0 K. Steam and hydrogen's other gaseous compounds are counted only as solids at 0 K, so in a crystal that hydrogen reduces easily the true formation energy is higher. With the Fermi level less than 1.63 eV above the valence-band top its energy is below zero, so it would form until it had pushed the Fermi level back."]}, "run_times": {"this_property": ["Our DFT code, r²SCAN single point (7 atoms, 100 k-points): 5 s on 4 vCPUs (Intel Xeon).", "Our DFT code, HSE06 single point with band energies (7 atoms, 75 k-points, bands at 4 k-points): 23 s on 16 vCPUs (Intel Xeon).", "Our DFT code, r²SCAN single point with band energies (7 atoms, 243 k-points, bands at 4 k-points): 5 s on 4 vCPUs (Intel Xeon).", "Our DFT code, r²SCAN DFPT Γ-point phonons, permittivity and Born charges with their ground state (7 atoms, 100 k-points, further k-points of its own for the field's response): 29 s on 4 vCPUs (AMD EPYC).", "pydefect, finite-size charge corrections, 17 runs: 2 to 4 s each on 4 vCPUs, summing to 42 s.", "Its runs, timed or not, include those on the perfect crystal, and any on an element, but not those behind its hull of competing phases."]}}